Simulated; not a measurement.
{"formula": "KPbCrF6", "space_group": "P-31c", "property": "magnetic ordering temperature, exchange couplings and magnons", "method": {"name": "r²SCAN+U (U = 1 eV on Cr) fit to collinear orders' energies, with a classical Monte Carlo", "program": "The DFT code and UppASD 6.0.2", "known_error": "On oxides and fluorides with a U it was mostly too low, and came within a quarter of the measured ordering temperature for 7 of 9 in our first test but only 1 of 11 in a second, where it gave 0.1 to 2 times the measured one, and it was far too high for a ferromagnetic iodide."}, "notes": ["These values belong to the calculated collinear order, which may well not be the real one, and another order would have others.", "The couplings are from the energies of collinear orders, with the relaxed crystal held. 11 runs were made, in cells of up to 36 atoms. The k-meshes have 24 to 48 points.", "The model leaves out anisotropy, which can hold a collinear order against a small gain.", "The Curie–Weiss temperature is much rougher than an ordering temperature, and can have the wrong sign where couplings compete.", "A coupling's neighbours are the number of such pairs that an atom of its first site has, on average.", "With the same couplings, quantum spins S would have mean-field and Curie–Weiss temperatures (S + 1)/S times as large as these classical ones.", "With a U the couplings and magnons may still be too strong. Classical spins order too low, which can hide that in the temperature.", "The values leave out spin–orbit coupling.", "The remaining notes are on the crystal's structure and ground state.", "In our tests on five chlorides and bromides, the gap in r²SCAN with a U was up to 1.5 eV too narrow. We have tested no fluoride, whose gap may be several eV too narrow.", "With spin–orbit coupling a gap in r²SCAN+U is usually too narrow, so it needn't be nearer the real one than the gap without.", "r²SCAN+U can choose the wrong magnetic order, or give one to a crystal that really has none."], "caution": "The crystal's structure or ground state is in some doubt; see the notes after the results.", "values": {"curie_temperature_K": null, "mean_field_temperature_K": null, "curie_weiss_temperature_K": 0.15, "model_keeps_the_order": false, "magnon_bandwidth_meV": null, "mean_spins_with_what_they_induce_μB": {"Cr": 3.0}, "chief_couplings": [{"pair": "Cr–Cr", "distance_Å": 5.76, "neighbours": 6, "J_meV": 0.02}, {"pair": "Cr–Cr", "distance_Å": 6.01, "neighbours": 6, "J_meV": -0.02}, {"pair": "Cr–Cr", "distance_Å": 8.33, "neighbours": 6, "J_meV": 0.0}, {"pair": "Cr–Cr", "distance_Å": 9.2, "neighbours": 2, "J_meV": 0.0}]}, "structure": {"cell": {"a": 6.012, "c": 9.196}, "sites": [["K", "2c", "1/3", "2/3", 0.25], ["Pb", "2b", 0, 0, 0], ["Cr", "2d", "2/3", "1/3", 0.25], ["F", "12i", 0.0804, 0.3942, 0.6311]], "relaxed_in": "r²SCAN+U (U = 1 eV on Cr)", "starting_structure": "a calculated one from the Alexandria database"}, "ground_state": {"method": "r²SCAN+U", "program": "dft", "energy_above_hull_meV_per_atom": 57, "magnetic_order": "ferromagnetic", "kind_of_order_is_decided_in_this_method": false}, "notes_on_the_results": {"notes": ["They are fitted to E = −Σ J e·e over pairs of unit vectors, so a positive J favours parallel spins. There are 4 couplings, out to 9.2 Å, which take in those of longer bonds. The fit misses the energies by 0.00 meV per spin, where those energies span 0.16 meV per spin.", "All of one atom's couplings add up to: Cr +0.04 meV.", "Cooled in UppASD, the model ends in a spiral with a period of about 13 Å, 0.02 meV per spin below this order. That gain is 53.5% of the cooled state's energy. In that state the Cr–Cr pairs at 5.76 Å that are parallel in this order have a mean cosine of +0.44, and the Cr–Cr pairs at 6.01 Å that are parallel in this order have a mean cosine of −0.21.", "In a classical Monte Carlo (UppASD) the cooled state orders at 0.10 K, against 0.33 K in mean field. Since that state isn't the collinear order that was calculated, neither of its temperatures is given as a value.", "The remaining notes are on the crystal's structure and ground state.", "The magnetic order is undecided, since the lowest states are too close to rank with confidence.", "The gap depends on the order: in r²SCAN+U and on the same k-points, another state, with opposed spins and no net moment, has a gap that is 0.31 eV wider."]}, "run_times": {"this_property": ["r²SCAN+U single point, 2 runs (18 atoms, 48 k-points, spin-polarised): 15 to 21 s each on 4 vCPUs (Intel Xeon).", "r²SCAN+U single point, 9 runs (36 atoms, spin-polarised): from 11 s (32 k-points) to 22 s (24 k-points) on 16 vCPUs (Intel Xeon), summing to 2.1 min.", "UppASD, classical Heisenberg Monte Carlo temperature scan with the model's ground state (2 spins and 20 couplings per cell, supercells of some thousands of spins): 13 s on 16 vCPUs (Intel Xeon).", "Together these used 40 vCPU-minutes."]}}